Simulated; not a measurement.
{"formula": "Zr5Pb3Sb", "space_group": "P6_3/mcm", "property": "relaxed structure and formation energy", "method": {"name": "r²SCAN", "program": "our DFT code", "known_error": "On alloys and other crystals with few anions or none in our tests, it missed measured formation enthalpies by 0.05 eV per atom and volumes by 1.5% on average. Its competing phases and elements may have used any of our builds. Put on one zero, their energies agreed within 0.13 meV per atom in nine of ten, but about one magnetic run in fifty ended in another state."}, "notes": ["A learned potential took the relaxation's first steps, and DFT finished it. No distortion of lower symmetry was looked for, except any that an order of spins or orbitals brings, so the crystal may be unstable against one.", "The values with spin–orbit coupling rest on a further run, with no atom moved. All the others leave it out. In our tests on six compounds, our DFT code and VASP differed by 0.01 eV per atom on average in the coupling's effect on the formation energy.", "The hull is built from a list of measured and predicted phases of these elements, in the same method. Most of those were relaxed by a learned potential and then loosely by DFT, which in a few left the potential's cell as it was.", "In our tests the cohesive energies of 22 transition metals missed by 0.4 eV per atom on average, and a compound carries its elements' errors in proportion.", "Without spin–orbit coupling, which lowers free atoms of Tl, Pb, Bi and Po, the cohesive energy is too high.", "The states at the Fermi level are averaged over about 0.1 eV.", "A label such as Zr1 counts that element's sites, in the structure's order.", "The formation energy is relative to ω-Zr (lower in r²SCAN than its usual form), fcc Pb and rhombohedral Sb.", "Our list of phases has no other structure of this formula, so none was compared."], "values": {"formation_energy_eV_per_atom": -0.501, "energy_above_hull_meV_per_atom": 0, "cohesive_energy_eV_per_atom": 4.88, "band_gap_eV": 0.0, "states_at_fermi_level_per_eV_per_atom": 0.41, "unenhanced_sommerfeld_coefficient_mJ_per_K2_per_mol_of_atoms": 0.98, "density_g_per_cm3": 9.57, "volume_Å3_per_atom": 23.12, "magnetic_order": "none", "formation_energy_with_spin_orbit_eV_per_atom": -0.512, "band_gap_with_spin_orbit_eV": 0.0, "states_at_fermi_level_with_spin_orbit_per_eV_per_atom": 0.42, "dimensions_of_bonding": 3, "is_polar": false, "nearest_neighbours_Å": {"Zr–Sb": 2.9, "Zr–Pb": 2.98, "Zr–Zr": 3.03}, "neighbours": {"Zr1": "8 Zr (2 at 3.03 and 6 at 3.58 Å) and 6 Pb at 3.15 Å", "Zr2": "2 Sb at 2.90 Å, 5 Pb (1 at 2.98, 2 at 3.09 and 2 at 3.18 Å) and 4 Zr at 3.58 Å", "Pb": "9 Zr at 2.98 to 3.18 Å", "Sb": "6 Zr at 2.90 Å and 2 Sb at 3.03 Å"}, "shortest_distances_of_other_pairs_Å": {"Pb–Pb": 3.62, "Pb–Sb": 3.78}, "lowest_mixture_of_other_formulas": [{"formula": "Zr5Pb4", "space_group": "P6_3/mcm", "share_of_atoms": 0.714, "formation_energy_eV_per_atom": -0.385, "structure_is_by_analogy": true}, {"formula": "Zr10Sb7", "space_group": "P-31m", "share_of_atoms": 0.27, "formation_energy_eV_per_atom": -0.831, "structure_is_from": "our own calculations"}, {"formula": "Pb", "share_of_atoms": 0.016}], "energy_above_that_mixture_meV_per_atom": -2}, "structure": {"cell": {"a": 8.908, "c": 6.055}, "sites": [["Zr", "4d", "1/3", "2/3", 0], ["Zr", "6g", 0.2775, 0, 0.25], ["Pb", "6g", 0.6117, 0, 0.25], ["Sb", "2b", 0, 0, 0]], "relaxed_in": "r²SCAN", "before_relaxation": {"source": "a calculated one from the Open Quantum Materials Database", "space_group": "P6_3/mcm", "cell": {"a": 8.922, "c": 6.071}, "sites": [["Zr", "4d", "1/3", "2/3", 0], ["Zr", "6g", 0.2781, 0, 0.25], ["Pb", "6g", 0.6127, 0, 0.25], ["Sb", "2b", 0, 0, 0]]}}, "notes_on_the_results": {"notes": ["The relaxed crystal is itself among the listed phases, one from OQMD.", "No lower state came from starting with parallel spins."]}, "run_times": {"relaxation_and_ground_state": ["Our DFT code, r²SCAN single point, 4 runs (18 atoms): from 17 s (96 k-points, light settings) to 42 s (96 k-points, spin-polarised, light settings) on 4 vCPUs (AMD EPYC), summing to 1.9 min.", "Our DFT code, r²SCAN single point (18 atoms, 288 k-points): 11 s on 16 vCPUs (AMD EPYC).", "Our DFT code, r²SCAN relaxation (18 atoms, 150 k-points, 4 steps): 14 s on 16 vCPUs (AMD EPYC).", "Our DFT code, r²SCAN single point with band energies (18 atoms, 175 k-points, bands at 78 k-points): 18 s on 16 vCPUs (AMD EPYC).", "Our DFT code, r²SCAN single point with density of states (18 atoms, 80 k-points, 640-point k-mesh for the density of states): 14 s on 16 vCPUs (AMD EPYC).", "Our DFT code, r²SCAN+SOC single point with density of states (18 atoms, 80 k-points, 640-point k-mesh for the density of states): 47 s on 16 vCPUs (AMD EPYC).", "Together these used 35 vCPU-minutes."]}}